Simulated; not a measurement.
{"formula": "CaPt4Au", "space_group": "F-43m", "property": "orbital make-up of the electronic states", "method": {"name": "r²SCAN, with Löwdin's projections of the states", "program": "our DFT code", "known_error": "In our tests on 61 crystals, our DFT code and VASP agreed within 0.05 eV on a centre and 1 point on a share nine times in ten, but another choice of orbitals often changes a share by 10 to 60% of itself, and typically moves a centre by 0.1 eV, or by 0.3 for an early metal's d and 0.7 for a metal's p."}, "notes": ["Our DFT code projects the states on free atoms' orbitals, made orthogonal by Löwdin's method, and our own script averages over energy, so counts and shares are approximate.", "A shell's centre is the mean energy of the middle 80% of its filled states, over all its element's atoms, and its marks are the means around their 10% and 90% points. Its count includes its share of the bonds, so a formally empty shell has one too.", "Energies are from the Fermi level, and states are counted down to −12 eV. A shell may have gaps between its marks, so its centre is a mean and needn't be a level. Weight in a distant band can pull a mark far out, and the centre too.", "Densities of states are of both spins, and are converged to about 5%, except beside narrow peaks and in dips. Those at the Fermi level are averaged over about 0.1 eV, so beside a steep edge they take in its tail.", "The rest of the states lies in shells that aren't named, such as most elements' outer s, or in no orbital, as between the atoms. Most metals' empty p shells aren't projected on, so their neighbours' counts and shares take in part of that weight.", "The empty d shell of Ca is projected on for the shares, and not for the counts.", "The d shell of Ca is wide enough to take in part of the neighbours' states, so its weight at the Fermi level can be too high.", "These states are calculated without spin–orbit coupling, which would split Au 5d and Pt 5d."], "caution": "The crystal's structure or ground state is in some doubt; see the notes after the results.", "structure": {"cell": {"a": 7.528}, "sites": [["Ca", "4a", 0, 0, 0], ["Pt", "16e", 0.6247, 0.6247, 0.6247], ["Au", "4c", 0.25, 0.25, 0.25]], "relaxed_in": "r²SCAN", "starting_structure": "a calculated one from the Alexandria database"}, "values": {"filled_shells": {"Pt 5d": {"electrons_per_atom": 9.1, "centre_eV": -3.1, "lower_mark_eV": -5.5, "upper_mark_eV": -1.0}, "Au 5d": {"electrons_per_atom": 9.8, "centre_eV": -3.63, "lower_mark_eV": -5.0, "upper_mark_eV": -1.7}}, "states_at_the_fermi_level_per_eV_per_atom": 0.94, "mean_states_per_eV_per_atom_in_ranges_from_the_fermi_level": {"−1.5 to 0 eV": 1.19, "−0.3 to 0 eV": 0.58, "0 to 0.3 eV": 0.74, "0 to 1.5 eV": 0.38}, "shares_at_the_fermi_level_percent": {"Pt 5d": 63, "Ca 3d": 10, "Au 5d": 1, "the rest": 26}, "states_at_the_fermi_level_per_eV_per_atom_of_its_element": {"Ca 3d": 0.56, "Pt 5d": 0.89, "Au 5d": 0.078}}, "ground_state": {"method": "r²SCAN", "program": "our DFT code", "energy_above_hull_meV_per_atom": 41, "magnetic_order": "none"}, "notes_on_the_results": {"notes": ["Within 1.5 eV of the Fermi level the density of states, per eV and atom and averaged over about 0.1 eV, is highest (2.22) at −1.20 eV. It stays above half of that from −2.23 to −0.83 eV, which reaches beyond those 1.5 eV. Within 1.5 eV of the Fermi level it is lowest (0.17) at +1.35 eV.", "The remaining notes are on the crystal's structure and ground state.", "Spin–orbit coupling takes the ground state's density of states at the Fermi level from 0.94 to 0.74 per eV per atom. So large a change may come from a sharp peak, and is then unreliable."]}, "run_times": {"this_property": ["Our DFT code, r²SCAN single point with density of states, 2 runs (6 atoms, 8×8×8 k-mesh, 15×15×15 k-mesh for the density of states): 30 to 31 s each on 4 vCPUs (AMD EPYC).", "Of these, the runs added for the analysis of the shells (methods run: r²SCAN) used 2.1 vCPU-minutes.", "Of these, the runs added for the analysis of the Fermi level (methods run: r²SCAN) used 2.0 vCPU-minutes.", "A calculation may also rest on runs that weren't added for it."]}}